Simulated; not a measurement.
{"formula": "CsRbK2Sb2O5", "space_group": "Cm", "property": "spin–orbit splittings at the band edges", "method": {"name": "r²SCAN with spin–orbit coupling", "program": "dft", "known_error": "In our tests on 11 semiconductors with no atom heavier than tellurium, r²SCAN's split-off energies were typically 5% under the measured ones (in Carrier and Wei, arXiv:cond-mat/0403409), while its gaps are usually too narrow, and its spin splittings have had only one test against measurement (Sakano et al., arXiv:1205.3005)."}, "notes": ["The bands, and so the gap, were made self-consistent with spin–orbit coupling, with no atom moved.", "Coordinates of k are in the reciprocal axes of the conventional cell.", "The remaining notes are on the crystal's structure and ground state.", "The gap in r²SCAN is typically 20 to 30% too narrow, by our tests."], "structure": {"cell": {"a": 10.017, "b": 6.67, "c": 7.893, "beta": 98.84}, "sites": [["Cs", "2a", 0, 0, 0], ["Rb", "2a", 0.3378, 0, 0.3504], ["K", "2a", 0.0037, 0, 0.4993], ["K", "2a", 0.6623, 0, 0.6272], ["Sb", "2a", 0.3452, 0, 0.7999], ["Sb", "2a", 0.6401, 0, 0.1711], ["O", "2a", 0.4511, 0, 0.0377], ["O", "4b", 0.1146, 0.2816, 0.3197], ["O", "4b", 0.4254, 0.2197, 0.6966]], "relaxed_in": "r²SCAN", "starting_structure": "a calculated one from the Open Quantum Materials Database"}, "values": {"r²SCAN_gap_without_the_coupling_eV": 3.24, "r²SCAN_gap_with_the_coupling_eV": 3.23, "valence_top_at": "zone-boundary point k = (1, 0, 0)", "conduction_bottom_at": "Γ", "valence_spin_splitting_meV": 0, "valence_spin_splitting_coefficient_α_eV_Å": "under 0.05", "conduction_spin_splitting_meV": 0, "conduction_spin_splitting_coefficient_α_eV_Å": "under 0.05"}, "ground_state": {"method": "r²SCAN", "program": "dft", "energy_above_hull_meV_per_atom": 21, "magnetic_order": "none"}, "notes_on_the_results": {"notes": ["Without the coupling, neither edge is a threefold level that lies clear of the other bands, so no split-off energy is given.", "Spins at the valence edge: the band's two branches lie within 1 meV of each other. Near the zone-boundary point k = (1, 0, 0) they have no splitting that is linear in k, or one with a coefficient under 0.05 eV Å. The fit gives about 0.027, which is too small to be resolved here.", "Spins at the conduction edge: the band's two branches lie within 1 meV of each other. Near Γ they have no splitting that is linear in k, or one with a coefficient under 0.05 eV Å. The fit gives about 0.045, which is too small to be resolved here."]}, "run_times": {"this_property": ["r²SCAN+SOC single point with band energies (11 atoms, 36 k-points, with a search for the band edges over many further k-points): 46 s on 16 vCPUs (Intel Xeon)."]}}